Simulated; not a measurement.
{"formula": "LaPuN2I", "space_group": "P2_1/m", "property": "refractive index and optical absorption", "method": {"name": "r²SCAN by independent particles, moved to HSE06's gap, without excitons, local fields, phonons or spin–orbit coupling", "program": "dft", "known_error": "We have no test on magnets, and in our tests on 54 other crystals with direct gaps over 1.2 eV, it missed the refractive index measured below the gap by 3% on average."}, "notes": ["Spin–orbit coupling, which is left out, splits a partly filled f shell, and may change the gap and this spectrum markedly.", "The onsets share the error of HSE06's gap. We have no test on such magnets, and in our tests on four magnetic dioxides of actinides HSE06 missed the measured gap by 0.3 eV on average.", "The remaining notes are on the crystal's structure and ground state.", "A partly filled 5f shell has several states in r²SCAN, and a calculation can end in one that is up to 0.1 eV per atom above the lowest, with another gap and another ranking of the magnetic orders.", "r²SCAN puts the filled 5f levels of plutonium too high and the empty ones too low, so the real gap may be much wider than r²SCAN's, as it was by 1.5 to 2 eV in our tests of three dioxides.", "r²SCAN can choose the wrong magnetic order, or give one to a crystal that really has none."], "caution": "The crystal's structure or ground state is in some doubt; see the notes after the results.", "values": {"refractive_index_at_long_wavelengths": 2.5, "electronic_permittivity": 6.28, "refractive_index_at_589_nm": 3.06, "refractive_index_at_589_nm_by_polarisation": {"at 29° from a": 2.55, "at 12° from c": 3.04, "along b": 3.44}, "birefringence_at_long_wavelengths": 0.33, "birefringence_at_589_nm": 0.888, "abbe_number": null, "onset_of_direct_absorption_at_1_per_μm_eV": 1.97, "onset_above_band_gap_eV": 0.0, "onset_of_direct_absorption_at_10_per_μm_eV": 2.08, "direct_absorption_at_589_nm_per_μm": 15, "efficiency_of_an_ideal_solar_cell_0.5_μm_thick_by_direct_absorption_percent": 23.3}, "structure": {"cell": {"a": 7.492, "b": 4.216, "c": 8.073, "beta": 106.62}, "sites": [["La", "2e", 0.1587, 0.25, 0.4203], ["Pu", "2e", 0.1348, 0.25, 0.9107], ["N", "2e", 0.9787, 0.25, 0.1048], ["N", "2e", 0.9948, 0.25, 0.6387], ["I", "2e", 0.5388, 0.25, 0.2469]], "relaxed_in": "r²SCAN", "starting_structure": "a calculated one from the Alexandria database"}, "ground_state": {"method": "r²SCAN", "program": "dft", "energy_above_hull_meV_per_atom": 0, "magnetic_order": "antiferromagnetic", "kind_of_order_is_decided_in_this_method": false}, "notes_on_the_results": {"notes": ["Every transition is moved up by 1.19 eV, which makes the least direct gap 1.97 eV, as in HSE06. That is also its band gap.", "The transition across r²SCAN's least direct gap is weak: its Kane energy 2|p|²/m is 0.01 eV, as a mean over polarisations. That is summed over the 2 transitions within about 0.03 eV of the lowest. No transition at that point up to 3.0 eV higher has a mean Kane energy of 1 eV.", "Some polarisation reaches 1 per μm at 1.97 eV, and at 2.07 eV all of them do, a spread of 0.10 eV. The first polarisation lies at 44° from b and the last at 45° from a, 72° apart.", "Up to 9 eV, the mean ε₂, smoothed by 0.1 eV, has peaks of 2.9 at 2.2 eV and 7.4 at 7.1 eV.", "Light of 589 nm lies above the direct gap, so the index there is the real part of a complex one, which we haven't tested and which can change fast with the wavelength. The mean index doesn't rise from 656 nm to 486, where it is 2.87 and 2.67, so it has no Abbe number.", "The mean indices, the absorption, its onsets and the efficiency are from n and k averaged over the three principal polarisations, whose permittivities are the eigenvalues of the complex tensor. The electronic permittivity is the mean of those eigenvalues in the static limit, and so needn't be the mean index squared. At 589 nm the three polarisations have indices of 2.58, 3.10 and 3.52, and coefficients 4πk/λ of 2.0, 6.0 and 38 per μm. The principal polarisations aren't all linear here, so their indices differ from those of linear ones, which give the birefringence. The onsets that are given for single polarisations are for linear ones, which needn't be these. Where the polarisations differ much, a real film or powder can be far from their mean, depending on its grains' size and orientation.", "Sunlight (AM1.5G) offers 15.3 mA/cm² above the band gap of 1.97 eV, of which a film 500 nm thick on a mirror, with no reflection at its front, absorbs 15.2. With only the radiative loss of a perfect absorber with that gap, a film's efficiency would be 23.3%. That is as uncertain as the absorption near the edge.", "The shift exceeds the gap that it corrects, so the strength of the absorption near the edge is uncertain. Where that absorption is strong, the index is uncertain too, even at long wavelengths. In a magnet one shift for all transitions is crude, and those within an ion's own shell, which colour many such crystals, are missing. Its magnetic order, with its orbitals, has less symmetry than the given structure, and so adds to any difference between polarisations. Domains, or warmth, would average that part out. With Pu, spin–orbit coupling could lower the edge by anything from almost nothing to about 1.2 eV, and no value from this spectrum is corrected for that. If p, d or f levels of Pu and I form a band edge, spin–orbit coupling mixes them, which can brighten a weak or forbidden transition, though not one that parity forbids, and can shrink the spread between polarisations. r²SCAN misplaces the f levels of La and Pu, so the transitions from or to them are unreliable.", "The remaining notes are on the crystal's structure and ground state.", "The ground state's moments on plutonium are the spins alone, without the orbital moments that spin–orbit coupling brings. The real moments on plutonium, and their order, may be quite different, or they may vanish.", "In its magnetic order, a distortion strains the crystal by up to 0.4% and shifts atoms by up to 0.03 Å, which is averaged out in the structure that is given.", "The ground state's band edges weren't searched for again with spin–orbit coupling, so its gap with that may be too wide."]}, "run_times": {"this_property": ["HSE06 single point with band energies (40 atoms, 6 k-points, bands at 6 k-points, spin-polarised): 73 min on 32 vCPUs (Intel Xeon).", "PBEsol+U single point, with its SCF unconverged, 2 runs (40 atoms, 4 k-points, spin-polarised): 4.4 to 7.6 min each on 4 vCPUs (AMD EPYC).", "PBEsol+U single point (40 atoms, 4 k-points, spin-polarised): 9.4 min on 16 vCPUs (Intel Xeon).", "PBEsol+U single point, 3 runs (40 atoms, 4 k-points, spin-polarised): 2.6 to 4.2 min each on 4 vCPUs (AMD EPYC), summing to 10 min.", "PBEsol+U search for the lowest filling of the orbitals (40 atoms, 4 k-points, spin-polarised, light settings): 30 min on 16 vCPUs (Intel Xeon).", "HSE06 single point (40 atoms, 6 k-points, spin-polarised): 59 min on 32 vCPUs (Intel Xeon).", "r²SCAN single point with independent-particle optics (40 atoms, 60 k-points, 370 empty bands, k·p interpolation between the k-points, spin-polarised): 1.9 h on 32 vCPUs (Intel Xeon).", "r²SCAN single point with independent-particle optics (40 atoms, 60 k-points, 1 k-point for the optics, 251 empty bands, spin-polarised): 45 min on 16 vCPUs (Intel Xeon).", "Together these used 155 vCPU-hours."]}}